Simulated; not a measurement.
{"formula": "Mg2Pd2Zn15", "space_group": "R-3m", "property": "plasma frequency and Fermi velocity", "method": {"name": "r²SCAN", "program": "The DFT code and BoltzTraP2 26.3.1", "known_error": "In our tests on 28 metals, its plasma frequencies missed the measured ones by 13% in the median and were mostly too high, most of all in the magnets Fe and FeSn, at 1.7 and 2.6 times the measured."}, "notes": ["BoltzTraP2 interpolated the bands from 1794 irreducible k-points. The sums over the Fermi surface are at 300 K, without spin–orbit coupling. The plasma frequency is Drude's, unscreened. All electrons are taken to have one mean free path λ, which isn't calculated. Correlations that make electrons heavier are left out."], "values": {"plasma_frequency_eV": 4.63, "rms_fermi_velocity_1e5_m_per_s": 7.58, "resistivity_times_mean_free_path_1e-16_ohm_m2": 18.7, "lowest_plasma_frequency_eV": 4.58, "highest_plasma_frequency_eV": 4.72, "resistivity_times_mean_free_path_along_best_axis_1e-16_ohm_m2": 18.6, "resistivity_times_mean_free_path_along_worst_axis_1e-16_ohm_m2": 18.8}, "structure": {"cell": {"a": 8.806, "c": 12.819}, "sites": [["Mg", "6c", 0, 0, 0.3303], ["Pd", "6c", 0, 0, 0.1102], ["Zn", "9d", 0.5, 0, 0.5], ["Zn", "18f", 0.2943, 0, 0], ["Zn", "18h", 0.1633, 0.8367, 0.4837]], "relaxed_in": "r²SCAN", "starting_structure": "a calculated one from the Alexandria database"}, "ground_state": {"method": "r²SCAN", "program": "dft", "energy_above_hull_meV_per_atom": 69, "magnetic_order": "none"}, "notes_on_the_results": {"notes": ["The plasma frequency is 4.58 eV in the ab plane and 4.72 along c, with a root mean square of 4.63. On their own k-mesh, these sums have 0.22 states per eV and atom at the Fermi level.", "The resistivity times λ is 18.8 × 10⁻¹⁶ Ω m² in the ab plane and 18.6 along c, with a harmonic mean of 18.7."]}, "run_times": {"this_property": ["r²SCAN single point with band energies, 10 runs (19 atoms, 175 k-points): from 7 s (bands at 44 k-points) to 92 s (bands at 598 k-points) on 16 vCPUs, summing to 8.4 min.", "BoltzTraP2, band interpolation and Boltzmann transport, 5 runs (19 atoms, 8 bands): from 5 s (44 irreducible k-points) to 21 s (1,794 irreducible k-points) on 4 vCPUs (Intel Xeon), summing to 47 s.", "Together these used 2.3 vCPU-hours."]}}